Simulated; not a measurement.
{"material": "Ca(111) on ScB₂(10−11) (aluminium diboride structure)", "family": "metal films on borides", "design": {"metal": "Ca(111)", "substrate": "ScB2(10-11)"}, "interface": "Ca(111) on ScB₂(10−11) (aluminium diboride structure)", "metal_structure": "fcc", "model": "A clean film on a clean face, at 0 K. It is strained to a common cell with at least six of its atoms to a layer, and never to a smaller one or a multiple of that, even where the two lattices match, so it usually meets the face at many different sites. The work of adhesion is the work to part them, or twice the metal's surface energy if that is less. The contact angle follows from it by the Young–Dupré equation.", "method": "r²SCAN+rVV10 with PAW at 450 eV, in the DFT code. The learned potential PET-MAD searched for the face's reconstruction and the film's placing, and DFT relaxed the lowest that it found, with the ceramic's lower half held and the film's outer layers rigid. There is no dipole correction. Each material's crystal and surface energy, and an insulator's band edges, were calculated once beforehand, and aren't among this design's timed runs.", "check_against_measurements": {"summary": "The work of adhesion was compared with published wetting, mostly read at second hand (Samsonov 1973, Passerone 2006 and 2007, and others). Nearly all is of liquid drops, whose works were divided by 0.78, the median ratio of the liquids' measured tensions to the calculated surface energies. On 18 pairs, changes were 1.21 J/m² off, against 1.36 for predicting none. All 18 were calculated to wet fully, though 13 were measured at over 90°, perhaps on oxidised faces. Each value is then twice the metal's surface energy, whatever the substrate. With one disputed pair, Cu on TiB₂, the method is no better than predicting no change. The height is unchecked. Those pairs are all on TiB₂, ZrB₂ and HfB₂, so the other borides are unchecked, as are films of Sb, Bi and compounds.", "properties": {"work of adhesion": {"bar": "missed, with an error in a change of 1.21 J/m² where at most 0.45 was allowed, and 55% of signs right where 80% were needed", "least_change_taken_as_resolved": "1.3 J/m²"}}}, "caution": "Some of these results are doubtful; see the notes after them.", "work_of_adhesion_J_per_m2": 1.12, "work_to_part_J_per_m2": 1.79, "work_to_part_before_sides_relax_J_per_m2": 2.27, "work_to_part_by_PET_MAD_J_per_m2": 1.69, "given_back_as_sides_relax_J_per_m2": {"film": 0.35, "ceramic": 0.14}, "contact_angle_degrees": 0, "metal_surface_energy_J_per_m2": 0.56, "ceramic_surface_energy_mean_of_both_faces_J_per_m2": 2.68, "first_layer_above_highest_ceramic_atom_angstrom": 2.29, "first_layer_to_nearest_ceramic_atom": {"Ca–B": {"least_angstrom": 2.56, "mean_angstrom": 2.77, "film_atoms": 9, "film_atoms_near_the_least": 8, "near_means_within_angstrom": 0.35}, "Ca–Sc": {"least_angstrom": 2.97, "mean_angstrom": 3.29, "film_atoms": 9, "film_atoms_near_the_least": 4, "near_means_within_angstrom": 0.35}}, "in_the_top_angstrom_of_a_cell_of_the_bare_face": "2 B and 1 Sc", "area_angstrom2": 125.6, "film_principal_strains": [0.0536, -0.0061], "angle_as_laid_between_film_shortest_in_plane_bond_and_face_shortest_repeat_degrees": 22.0, "k_mesh": [3, 2, 1], "crystals": ["ScB₂ is indexed in P6/mmm, with a = 3.139 Å, c = 3.518 Å, as DFT relaxed it. It started from the Crystallography Open Database's entry 1510831, which PET-MAD relaxed first."], "structure_relaxed_by_PET_MAD": {"cell_angstrom": [[-10.475, 2.96, 0.0], [-0.534, -11.841, 0.0], [0.0, 0.0, 29.892]], "elements": ["B", "B", "B", "B", "B", "B", "B", "B", "B", "Sc", "Sc", "Sc", "Sc", "Sc", "Sc", "Sc", "Sc", "Sc", "B", "B", "B", "B", "B", "B", "B", "B", "B", "B", "B", "B", "B", "B", "B", "B", "B", "B", "Sc", "Sc", "Sc", "Sc", "Sc", "Sc", "Sc", "Sc", "Sc", "B", "B", "B", "B", "B", "B", "B", "B", "B", "B", "B", "B", "B", "B", "B", "B", "B", "B", "Sc", "Sc", "Sc", "Sc", "Sc", "Sc", "Sc", "Sc", "Sc", "B", "B", "B", "B", "B", "B", "B", "B", "B", "B", "B", "B", "B", "B", "B", "B", "B", "B", "Sc", "Sc", "Sc", "Sc", "Sc", "Sc", "Sc", "Sc", "Sc", "B", "B", "B", "B", "B", "B", "B", "B", "B", "Ca", "Ca", "Ca", "Ca", "Ca", "Ca", "Ca", "Ca", "Ca", "Ca", "Ca", "Ca", "Ca", "Ca", "Ca", "Ca", "Ca", "Ca", "Ca", "Ca", "Ca", "Ca", "Ca", "Ca", "Ca", "Ca", "Ca", "Ca", "Ca", "Ca", "Ca", "Ca", "Ca", "Ca", "Ca", "Ca"], "positions_angstrom": [[-5.571, -8.624, 5.5], [-10.286, -8.624, 5.5], [-6.616, -5.664, 5.5], [-0.856, -8.624, 5.5], [-7.661, -2.703, 5.5], [-1.901, -5.664, 5.5], [-3.991, 0.257, 5.5], [-8.706, 0.257, 5.5], [-2.946, -2.703, 5.5], [-3.161, -7.773, 5.573], [-7.876, -7.773, 5.573], [-4.206, -4.813, 5.573], [-8.921, -4.813, 5.573], [-5.251, -1.853, 5.573], [-9.966, -1.853, 5.573], [-2.116, -10.734, 5.573], [-6.296, 1.108, 5.573], [-0.536, -1.853, 5.573], [-5.549, -6.952, 5.987], [-10.264, -6.952, 5.987], [-6.594, -3.991, 5.987], [-0.834, -6.952, 5.987], [-7.639, -1.031, 5.987], [-1.879, -3.991, 5.987], [-4.504, -9.912, 5.987], [-8.684, 1.929, 5.987], [-2.924, -1.031, 5.987], [-4.433, -6.558, 7.416], [-9.148, -6.558, 7.416], [-5.478, -3.598, 7.416], [-10.193, -3.598, 7.416], [-6.523, -0.637, 7.416], [-0.763, -3.598, 7.416], [-3.388, -9.518, 7.416], [-8.103, -9.518, 7.416], [-1.808, -0.637, 7.416], [-5.78, -8.699, 7.844], [-10.495, -8.699, 7.844], [-6.825, -5.739, 7.844], [-1.065, -8.699, 7.844], [-7.87, -2.778, 7.844], [-2.11, -5.739, 7.844], [-4.2, 0.182, 7.844], [-8.915, 0.182, 7.844], [-3.155, -2.778, 7.844], [-3.426, -7.868, 8.146], [-8.141, -7.868, 8.146], [-4.471, -4.908, 8.146], [-9.186, -4.908, 8.146], [-5.516, -1.948, 8.146], [-10.231, -1.948, 8.146], [-2.381, -10.828, 8.146], [-6.561, 1.013, 8.146], [-0.801, -1.948, 8.146], [-2.404, -7.508, 9.619], [-7.107, -7.504, 9.622], [-3.448, -4.548, 9.615], [-8.157, -4.542, 9.612], [-4.494, -1.583, 9.628], [-9.213, -1.586, 9.613], [-1.359, -10.467, 9.598], [-5.534, 1.375, 9.627], [-10.255, 1.371, 9.606], [-4.763, -6.676, 9.958], [-9.466, -6.677, 9.905], [-5.813, -3.702, 9.939], [-10.521, -3.718, 9.937], [-6.854, -0.748, 9.959], [-1.101, -3.716, 9.948], [-3.726, -9.633, 9.959], [-7.888, 2.209, 9.904], [-2.145, -0.759, 9.953], [-6.084, -8.8, 10.342], [-10.81, -8.82, 10.305], [-7.124, -5.85, 10.329], [-1.377, -8.804, 10.319], [-8.189, -2.883, 10.324], [-2.419, -5.861, 10.336], [-4.513, 0.07, 10.343], [-9.236, 0.075, 10.323], [-3.462, -2.884, 10.335], [-5.038, -8.434, 11.843], [-9.726, -8.437, 11.76], [-6.073, -5.463, 11.834], [-10.775, -5.483, 11.818], [-7.16, -2.504, 11.857], [-1.369, -5.504, 11.829], [-3.447, 0.443, 11.853], [-8.172, 0.456, 11.82], [-2.406, -2.517, 11.827], [-2.678, -7.642, 12.126], [-7.421, -7.592, 12.166], [-3.722, -4.636, 12.094], [-8.431, -4.645, 12.082], [-4.777, -1.7, 12.133], [-9.524, -1.65, 12.057], [-1.594, -10.555, 12.013], [-5.836, 1.285, 12.133], [-10.533, 1.29, 12.099], [-5.038, -6.757, 12.418], [-9.721, -6.781, 12.283], [-6.094, -3.787, 12.356], [-10.764, -3.826, 12.383], [-7.128, -0.837, 12.432], [-1.377, -3.842, 12.405], [-3.987, -9.744, 12.435], [-8.142, 2.129, 12.273], [-2.41, -0.851, 12.431], [-13.205, -8.018, 14.718], [-16.4, -9.261, 15.104], [-11.944, -2.852, 14.606], [-15.579, -5.449, 14.604], [-9.025, -9.949, 14.766], [-12.662, 0.434, 14.612], [-16.187, -2.016, 14.626], [-10.006, -5.933, 14.656], [-8.109, -2.313, 14.654], [-10.604, -8.212, 17.973], [-14.127, -9.83, 18.114], [-10.303, -4.182, 18.053], [-13.87, -5.868, 17.994], [-17.546, -7.506, 18.093], [-10.134, -0.316, 17.779], [-13.829, -1.952, 17.935], [-17.495, -3.654, 17.906], [-17.152, 0.329, 18.095], [-8.285, -8.557, 21.189], [-11.896, -10.201, 21.189], [-8.107, -4.61, 21.189], [-11.718, -6.254, 21.189], [-15.328, -7.899, 21.189], [-7.929, -0.662, 21.189], [-11.539, -2.307, 21.189], [-15.15, -3.952, 21.189], [-14.972, -0.005, 21.189], [-12.98, -8.118, 24.392], [-16.591, -9.763, 24.392], [-12.802, -4.171, 24.392], [-16.413, -5.816, 24.392], [-9.548, -10.421, 24.392], [-12.624, -0.224, 24.392], [-16.235, -1.868, 24.392], [-9.37, -6.474, 24.392], [-9.192, -2.526, 24.392]]}, "structure_relaxed_by_DFT": {"cell_angstrom": [[-10.475, 2.96, 0.0], [-0.534, -11.841, 0.0], [0.0, 0.0, 29.892]], "elements": ["B", "B", "B", "B", "B", "B", "B", "B", "B", "Sc", "Sc", "Sc", "Sc", "Sc", "Sc", "Sc", "Sc", "Sc", "B", "B", "B", "B", "B", "B", "B", "B", "B", "B", "B", "B", "B", "B", "B", "B", "B", "B", "Sc", "Sc", "Sc", "Sc", "Sc", "Sc", "Sc", "Sc", "Sc", "B", "B", "B", "B", "B", "B", "B", "B", "B", "B", "B", "B", "B", "B", "B", "B", "B", "B", "Sc", "Sc", "Sc", "Sc", "Sc", "Sc", "Sc", "Sc", "Sc", "B", "B", "B", "B", "B", "B", "B", "B", "B", "B", "B", "B", "B", "B", "B", "B", "B", "B", "Sc", "Sc", "Sc", "Sc", "Sc", "Sc", "Sc", "Sc", "Sc", "B", "B", "B", "B", "B", "B", "B", "B", "B", "Ca", "Ca", "Ca", "Ca", "Ca", "Ca", "Ca", "Ca", "Ca", "Ca", "Ca", "Ca", "Ca", "Ca", "Ca", "Ca", "Ca", "Ca", "Ca", "Ca", "Ca", "Ca", "Ca", "Ca", "Ca", "Ca", "Ca", "Ca", "Ca", "Ca", "Ca", "Ca", "Ca", "Ca", "Ca", "Ca"], "positions_angstrom": [[-5.571, -8.624, 5.5], [-10.286, -8.624, 5.5], [-6.616, -5.664, 5.5], [-0.856, -8.624, 5.5], [-7.661, -2.703, 5.5], [-1.901, -5.664, 5.5], [-3.991, 0.257, 5.5], [-8.706, 0.257, 5.5], [-2.946, -2.703, 5.5], [-3.161, -7.773, 5.573], [-7.876, -7.773, 5.573], [-4.206, -4.813, 5.573], [-8.921, -4.813, 5.573], [-5.251, -1.853, 5.573], [-9.966, -1.853, 5.573], [-2.116, -10.734, 5.573], [-6.296, 1.108, 5.573], [-0.536, -1.853, 5.573], [-5.549, -6.952, 5.987], [-10.264, -6.952, 5.987], [-6.594, -3.991, 5.987], [-0.834, -6.952, 5.987], [-7.639, -1.031, 5.987], [-1.879, -3.991, 5.987], [-4.504, -9.912, 5.987], [-8.684, 1.929, 5.987], [-2.924, -1.031, 5.987], [-4.433, -6.558, 7.416], [-9.148, -6.558, 7.416], [-5.478, -3.598, 7.416], [-10.193, -3.598, 7.416], [-6.523, -0.637, 7.416], [-0.763, -3.598, 7.416], [-3.388, -9.518, 7.416], [-8.103, -9.518, 7.416], [-1.808, -0.637, 7.416], [-5.78, -8.699, 7.844], [-10.495, -8.699, 7.844], [-6.825, -5.739, 7.844], [-1.065, -8.699, 7.844], [-7.87, -2.778, 7.844], [-2.11, -5.739, 7.844], [-4.2, 0.182, 7.844], [-8.915, 0.182, 7.844], [-3.155, -2.778, 7.844], [-3.426, -7.868, 8.146], [-8.141, -7.868, 8.146], [-4.471, -4.908, 8.146], [-9.186, -4.908, 8.146], [-5.516, -1.948, 8.146], [-10.231, -1.948, 8.146], [-2.381, -10.828, 8.146], [-6.561, 1.013, 8.146], [-0.801, -1.948, 8.146], [-2.394, -7.507, 9.602], [-7.095, -7.501, 9.606], [-3.439, -4.546, 9.607], [-8.148, -4.54, 9.599], [-4.483, -1.581, 9.614], [-9.203, -1.586, 9.597], [-1.35, -10.466, 9.589], [-5.52, 1.381, 9.612], [-10.247, 1.374, 9.592], [-4.742, -6.671, 9.922], [-9.45, -6.672, 9.872], [-5.793, -3.704, 9.917], [-10.5, -3.712, 9.905], [-6.835, -0.745, 9.919], [-1.078, -3.711, 9.92], [-3.702, -9.632, 9.925], [-7.873, 2.212, 9.861], [-2.124, -0.752, 9.919], [-6.074, -8.798, 10.326], [-10.797, -8.819, 10.302], [-7.116, -5.848, 10.322], [-1.369, -8.803, 10.314], [-8.176, -2.878, 10.311], [-2.405, -5.861, 10.322], [-4.498, 0.076, 10.336], [-9.224, 0.082, 10.316], [-3.456, -2.882, 10.323], [-5.0, -8.419, 11.762], [-9.692, -8.429, 11.707], [-6.043, -5.458, 11.761], [-10.736, -5.475, 11.739], [-7.119, -2.489, 11.769], [-1.33, -5.489, 11.751], [-3.417, 0.455, 11.795], [-8.128, 0.472, 11.739], [-2.375, -2.507, 11.752], [-2.65, -7.63, 12.127], [-7.404, -7.599, 12.159], [-3.694, -4.643, 12.074], [-8.408, -4.641, 12.069], [-4.763, -1.7, 12.125], [-9.498, -1.643, 12.051], [-1.56, -10.558, 12.01], [-5.812, 1.292, 12.119], [-10.514, 1.284, 12.086], [-5.023, -6.755, 12.36], [-9.68, -6.768, 12.235], [-6.085, -3.785, 12.345], [-10.746, -3.823, 12.341], [-7.092, -0.824, 12.373], [-1.374, -3.832, 12.359], [-3.964, -9.733, 12.382], [-8.097, 2.136, 12.199], [-2.391, -0.848, 12.387], [-13.262, -8.028, 14.683], [-16.417, -9.17, 15.139], [-11.765, -2.725, 14.569], [-15.454, -5.402, 14.567], [-9.005, -9.866, 14.723], [-12.694, 0.465, 14.576], [-16.088, -2.094, 14.597], [-10.076, -5.852, 14.626], [-7.884, -2.423, 14.579], [-10.608, -8.203, 17.895], [-14.1, -9.829, 18.037], [-10.273, -4.154, 17.989], [-13.837, -5.838, 17.894], [-17.498, -7.425, 18.039], [-10.049, -0.316, 17.628], [-13.789, -1.927, 17.839], [-17.518, -3.605, 17.78], [-17.112, 0.345, 18.027], [-8.263, -8.546, 21.087], [-11.873, -10.19, 21.087], [-8.085, -4.598, 21.087], [-11.695, -6.243, 21.087], [-15.306, -7.888, 21.087], [-7.907, -0.651, 21.087], [-11.517, -2.296, 21.087], [-15.127, -3.941, 21.087], [-14.949, 0.006, 21.087], [-12.958, -8.107, 24.29], [-16.568, -9.752, 24.29], [-12.78, -4.16, 24.29], [-16.39, -5.804, 24.29], [-9.526, -10.41, 24.29], [-12.602, -0.213, 24.29], [-16.212, -1.857, 24.29], [-9.348, -6.462, 24.29], [-9.17, -2.515, 24.29]]}, "work_of_adhesion_is_capped": "The calculated work to part is larger than the metal's own work of cohesion, so the work of adhesion is the latter. The work to part is the interface's, and a margin of under about 0.1 J/m² doesn't settle which would break first.", "notes_on_the_results": {"warnings": ["The first layer's atoms have moved sideways against one another by 0.8 Å in rms, so that layer has turned or rearranged under the rest of the film, and the results are for that structure. In PET-MAD this placing takes 1.69 J/m² to part, against a median of 1.68 for all 16."]}, "run_times": ["search of a film's placings with PET-MAD (144 atoms): 159 s on 16 vCPUs (AMD EPYC).", "r²SCAN+rVV10 relaxation of a slab, 5 runs (36 to 144 atoms): 20 to 314 s each on 16 vCPUs (AMD EPYC, Intel Xeon)."]}